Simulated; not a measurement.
{"formula": "LaAg(CO3)2", "space_group": "C2/c", "property": "lattice thermal conductivity", "of": {"temperature_K": 600}, "method": {"name": "the phonons' Boltzmann equation with three-phonon, four-phonon and isotope scattering, and wave-like tunnelling between branches, on forces from r²SCAN", "program": "The DFT code, phono3py 4.13 and FourPhonon 1.3, with our own scripts for the force constants", "known_error": "In our tests near 300 K, some in PBEsol, crystals that were too anharmonic for this method or had imaginary modes came out at 0.3 to 4 times the measured value."}, "notes": ["The crystal is taken as perfectly ordered, and any mixing of its elements on one kind of site, as in a solid solution, would usually lower the conductivity, and greatly if their masses differ widely.", "An element's sites are numbered in the order in which the structure lists them.", "Wavevectors q are in the reciprocal axes of the conventional cell.", "The remaining notes are on the crystal's structure and ground state.", "r²SCAN puts Cu's and Ag's filled d levels too high, so such a compound's gap is typically 0.8 to 1.5 eV too narrow, and can close."], "caution": "Some of these results are doubtful; see the notes after them.", "values": {"conductivity_W_per_m_K": null}, "structure": {"cell": {"a": 10.209, "b": 8.422, "c": 7.611, "beta": 122.92}, "sites": [["Ag", "4e", 0, 0.0685, 0.25], ["La", "4e", 0, 0.5995, 0.25], ["C", "8f", 0.2433, 0.3719, 0.2931], ["O", "8f", 0.1013, 0.3781, 0.1309], ["O", "8f", 0.151, 0.1992, 0.7146], ["O", "8f", 0.2312, 0.0546, 0.5424]], "relaxed_in": "r²SCAN", "starting_structure": "a calculated one from the Alexandria database"}, "ground_state": {"method": "r²SCAN", "program": "dft", "energy_above_hull_meV_per_atom": 34, "magnetic_order": "none"}, "notes_on_the_results": {"notes": ["The conductivity isn't settled, since at 600 K the calculated widths of its phonons are on average 42.8% of their frequencies, counting none as over 100%, and we trust this perturbation theory only up to 8%. Without four-phonon scattering, whose calculated rates are unsure once they are so high, the mean width would be 8.7%. The fitted force constants give no imaginary phonon.", "The solution itself came to 0.79 W/(m K), as a mean over directions. That and the figures below may be far off, and count as no values. In our tests, crystals that were too anharmonic mostly came out at 0.4 to 0.9 times their measured conductivities, but CuI at 4 times. The force constants were fitted to the forces in 70 randomly displaced supercells, with Born charges found by perturbation theory with r²SCAN.", "By direction, the solution came to 0.88 W/(m K) along a, 0.50 along b and 0.85 along c, and its principal values are 0.50, 0.81 and 1.06. The lowest lies along b.", "The heat capacity is 2.52 MJ/(m³ K). In displacements as large as classical thermal motion's, the cubic forces are 19% of the harmonic ones. The strongest bonds set that figure, which says little of a loosely held atom. Over all the modes, most of which carry little heat, the phonons' widths are on average 42.8% of their frequencies, and would be 8.7% without four-phonon scattering. Four-phonon collisions make 67% of the scattering of those that carry the heat.", "Half of the heat is carried by phonons below 76 cm⁻¹, and nine tenths below 331, in a spectrum that reaches 1591 and whose widest gap runs from 353 to 665. Half is carried by free paths of over 0.33 nm, in modes that hold 4.6% of the heat capacity. Half is carried by phonons that are faster than 2.0 km/s, and half by those that live longer than 0.16 ps. These medians follow whichever modes still carry the heat, so more scattering can raise them. Those figures are of the mean over directions. In the worst one, half of the heat is carried by modes that hold 1.7% of the heat capacity, and the carriers' velocities have a median component that way of 1.1 km/s, and their lifetimes a median of 0.21 ps. In the best, those are 2.6%, 1.7 km/s and 0.13 ps.", "By frequency, in steps of 100 cm⁻¹ from zero, the shares of the heat are 55, 9, 17, 12, 0, 0, 1 and 4%, with 3% above 800. By branch, counted from the lowest at each wavevector, the first 6 carry 11, 13, 4, 4, 9 and 6%, and the other 54 together 54%.", "These are the 8 modes with the largest shares of the heat on this mesh of 350 wavevectors, each with its number of equivalent wavevectors, its frequency, speed and lifetime, and their joint share: branch 2 at q = (1/5, 1/5, −1/7), ×4, 18 cm⁻¹, 2.5 km/s, 1.3 ps, 1.9%; branch 2 at q = (0, 1/5, 1/7), ×4, 27 cm⁻¹, 2.9 km/s, 0.61 ps, 1.3%; branch 2 at q = (1/5, 0, 0), ×2, 25 cm⁻¹, 3.0 km/s, 1.0 ps, 1.2%; branch 2 at q = (0, 0, 1/7), ×2, 17 cm⁻¹, 2.4 km/s, 1.5 ps, 1.1%; branch 2 at q = (1/5, 0, −1/7), ×2, 19 cm⁻¹, 2.4 km/s, 1.3 ps, 1.0%; branch 3 at q = (1/5, 0, 0), ×2, 42 cm⁻¹, 4.7 km/s, 0.31 ps, 0.9%; branch 2 at q = (1/5, 2/5, −1/7), ×4, 31 cm⁻¹, 3.2 km/s, 0.45 ps, 0.9%; branch 4 at q = (0, 0, 1/7), ×2, 40 cm⁻¹, 4.6 km/s, 0.31 ps, 0.9%. The modes nearest Γ also stand for the longer waves that the mesh misses, so their shares, and those of the lowest frequencies, depend on the mesh. The four-phonon rates are sampled at random, so the lifetime and share of a mode that is scattered mostly that way can be far off.", "It would be 53% higher without four-phonon scattering, the same with one isotope of each element, and the same by relaxation times, which treat every collision as resisting the flow. Tunnelling between modes gives 86% of it, or 0.68 W/(m K), which is left out of the shares of the heat above. In grains of 100 nm, whose walls scatter every phonon, it is 0.79 W/(m K), or 100% as much. That includes 0.68 W/(m K) of tunnelling, which was calculated again with the walls' scattering added to the modes' widths. Of the heat in those grains, tunnelling aside, half is carried below 76 cm⁻¹ and nine tenths below 332, and the lowest three branches carry 28%. With tunnelling, the conductivity within such a grain is 0.88 W/(m K) along a, 0.50 along b and 0.85 along c. Tunnelling isn't calculated again for the mean values without four-phonon scattering and with one isotope of each element, but is held at 0.68 W/(m K).", "By the fitted force constants, the lowest optical mode at Γ is 41 cm⁻¹, moving the atoms mostly along b, with 47% of its kinetic energy on Ag, 26% on La and 25% on O (12% on O1); and the lowest mode of the waves that double the cell, at q = (1/2, 1/2, 0), is 21 cm⁻¹, with 57% of its kinetic energy on La and 28% on O (17% on O1). Under 40 cm⁻¹ the fit can be off by tens of cm⁻¹, and can hide a weak instability. A mode can be low because its atoms are heavy, so these shares needn't show which atom is held most loosely.", "At 600 K its phonons are strongly damped. Heat then also shifts their frequencies, which is left out, and can change the value by a third or more. The widths and the four-phonon share may be too high, and the conductivity too low, since the crystal has stiff bonds, with phonons up to 1591 cm⁻¹, and where such bonds swing, as in a molecular ion, this method can overstate four-phonon scattering.", "Its harmonic spectrum, by frozen waves, leaves it unsettled whether any mode is imaginary. The lowest came out at 3i cm⁻¹ at q = (0, 0, 1/4)."]}, "run_times": {"this_property": ["Drawing of randomly displaced supercells: 3 s on 4 vCPUs (AMD EPYC).", "r²SCAN single point, 54 runs: from 8 s (80 atoms, 4 k-points) to 25 s (100 atoms, 9 k-points) on 16 vCPUs (AMD EPYC), summing to 11 min.", "r²SCAN single point, 20 runs: from 16 s (80 atoms, 2 k-points) to 21 s (60 atoms, 4 k-points) on 4 vCPUs (AMD EPYC), summing to 6.2 min.", "r²SCAN DFPT permittivity and Born charges with their ground state (20 atoms, 36 k-points, further k-points of its own for the field's response): 16 s on 16 vCPUs (AMD EPYC).", "phono3py and FourPhonon, phonon Boltzmann transport with three-phonon scattering and randomly sampled four-phonon processes, after a fit of force constants to given forces (20 atoms, 350 three-phonon q-points): 7.8 min on 16 vCPUs (AMD EPYC).", "Together these used 5.5 vCPU-hours."]}}